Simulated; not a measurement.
{"formula": "Zr2Au6Al", "space_group": "C2/m", "property": "Bader charges", "method": {"name": "r²SCAN, with Bader's analysis of the density", "program": "our DFT code", "known_error": "In our tests on over 100 crystals, our DFT code's and VASP's mean charges of an element differed by 0.01 e in the median, and by about 0.3 e at most, in perchlorates, where our DFT code's match a calculation with all the electrons."}, "notes": ["Sites are numbered by element in the order of the structure's list, and are given only where an element's atoms differ by 0.05 e or more.", "A Bader charge is not an oxidation state: in a salt it's usually smaller, and in an alloy it also counts how the atoms share the space.", "Our own script averages the atoms' charges, and gives any maximum of the density on a bond between two like atoms of a non-metal or metalloid to those atoms.", "Electrons between the atoms, as in an electride, count as an atom's unless the density has a maximum there.", "The values leave out spin–orbit coupling."], "structure": {"cell": {"a": 4.996, "b": 15.192, "c": 4.944, "beta": 119.42}, "sites": [["Zr", "4g", 0, 0.1629, 0], ["Au", "4i", 0.3313, 0, 0.1706], ["Au", "8j", 0.1695, 0.3363, 0.3343], ["Al", "2c", 0, 0, 0.5]], "relaxed_in": "r²SCAN", "starting_structure": "a calculated one from the Alexandria database"}, "values": {"mean_charges_e": {"Zr": 1.83, "Au": -0.87, "Al": 1.57}, "charges_of_unlike_sites_e": {"Au1": -0.81, "Au2": -0.9}, "mean_basin_volumes_Å3": {"Zr": 13.0, "Au": 21.4, "Al": 9.1}}, "ground_state": {"method": "r²SCAN", "program": "our DFT code", "energy_above_hull_meV_per_atom": 35, "magnetic_order": "none"}, "run_times": {"this_property": ["Our DFT code, r²SCAN single point with Bader charges (9 atoms, 600 k-points): 17 s on 16 vCPUs (AMD EPYC)."]}}